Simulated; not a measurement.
{"formula": "CaMg3Sn2", "space_group": "C2/m", "property": "Bader charges", "method": {"name": "r²SCAN, with Bader's analysis of the density", "program": "our DFT code", "known_error": "In our tests on over 100 crystals, our DFT code's and VASP's mean charges of an element differed by 0.01 e in the median, and by about 0.3 e at most, in perchlorates, where our DFT code's match a calculation with all the electrons."}, "notes": ["Sites are numbered by element in the order of the structure's list, and are given only where an element's atoms differ by 0.05 e or more.", "A Bader charge is not an oxidation state: in a salt it's usually smaller, and in an alloy it also counts how the atoms share the space.", "Our own script averages the atoms' charges, and gives any maximum of the density on a bond between two like atoms of a non-metal or metalloid to those atoms.", "Electrons between the atoms, as in an electride, count as an atom's unless the density has a maximum there.", "The values leave out spin–orbit coupling."], "structure": {"cell": {"a": 18.003, "b": 4.577, "c": 8.73, "beta": 118.93}, "sites": [["Ca", "4i", 0.1378, 0, 0.2172], ["Mg", "4i", 0.0479, 0, 0.7023], ["Mg", "4i", 0.3149, 0, 0.088], ["Mg", "4i", 0.3987, 0, 0.4832], ["Sn", "4i", 0.2139, 0, 0.7065], ["Sn", "4i", 0.4895, 0, 0.153]], "relaxed_in": "r²SCAN", "starting_structure": "a calculated one from the Alexandria database"}, "values": {"mean_charges_e": {"Ca": 1.42, "Mg": 1.29, "Sn": -2.65}, "charges_of_unlike_sites_e": {"Mg1": 1.1, "Mg2": 1.43, "Mg3": 1.34, "Sn1": -2.94, "Sn2": -2.35}, "mean_basin_volumes_Å3": {"Ca": 16.9, "Mg": 9.9, "Sn": 55.3}}, "ground_state": {"method": "r²SCAN", "program": "our DFT code", "energy_above_hull_meV_per_atom": 105, "magnetic_order": "none"}, "run_times": {"this_property": ["Our DFT code, r²SCAN single point with Bader charges (12 atoms, 288 k-points): 8 s on 16 vCPUs (AMD EPYC)."]}}